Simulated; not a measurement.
{"material": "amorphous SiO₂/largely crystalline HfO₂ with an oxide layer of 75% Sm and 25% Rb", "family": "dipole layers between amorphous silica and largely crystalline hafnia", "design": {"dopant": "Rb", "codopant": "Sm", "share": 75}, "added_cations_1e14_per_cm2": {"Rb": 1.81, "Sm": 5.44}, "method": "Learned potentials made this structure. NEP89 quenched the two films, and PET-MAD relaxed them, and then, with every mass set to 25 u, melted the middle of the stack at 5000 K, held it at 3200 K for 4.5 ps, cooled it to 1400 K in 9 ps and then to 100 K, and relaxed it. r²SCAN in our DFT code at 500 eV (PAW, Γ point, dipole correction) then relaxed it for up to 12 steps, towards 0.12 eV/Å. Atoms tagged 0 stayed where the potentials put them, and those tagged 2 moved as one body. The undoped stacks' and crystalline oxides' values were calculated beforehand in our DFT code, with the same PAW files. A threshold shift is the vacuum step of a blank, which is the same stack with a layer of HfO₂, less this stack's. The learned potential is poor for open 4f shells, so it melted Y in place of Sm, and only the DFT relaxation tells the two apart. There Sm is trivalent, with its 4f electrons held in the core, so their levels are left out of the gap.", "check_against_measurements": "This method missed its check: for six elements, differences between mean shifts were 0.32 V off, where 0.25 was allowed and predicting no change gives 0.44. That supports a large change's direction, and not its size. The other quantities are unchecked. No measured shift was compared for Rb. No measured shift was compared for Sm.", "limits": "There is no silicon channel, gate metal or fixed charge, and the layer was put at the interface by hand. The potentials have no explicit long-range electrostatics. PET-MAD's energies favour large dipoles more than r²SCAN's do, so it probably exaggerates differences between layers. The slab's free faces can set its gap. The melt's height is fixed by an assumed volume for each oxide, which the added thickness mostly repeats.", "note": "This is one small glass. Its step scatters from glass to glass by 0.6 to 1.2 V, depending on the layer, so only the mean of many is a prediction. A state's shares are as our DFT code divides it among the atoms, and another division would give other shares.", "caution": "Some of these results are doubtful; see the notes after them.", "zero_of_the_shifts": "The blank only adds HfO₂ to HfO₂, which should shift nothing, yet its vacuum step lies 0.26 ± 0.05 V from that of the stack with no layer, for an unknown cause. So the zero of these shifts is unsure by about that much, and those from the blank were mostly more negative than the measured ones.", "threshold_shift_of_all_cells_V": {"mean": -0.799, "standard_error": 0.088, "cells": 126, "mean_from_the_stack_with_no_layer": -0.53}, "r2SCAN": {"vacuum_step_hafnia_less_silica_eV": -1.239, "slab_gap_eV": 3.952, "highest_filled_state_shares": {"O": 0.94, "Si": 0.03, "Hf": 0.0, "Sm": 0.03, "Rb": 0.0}, "lowest_empty_state_shares": {"O": 0.44, "Si": 0.0, "Hf": 0.54, "Sm": 0.02, "Rb": 0.0}, "threshold_shift_V": -0.438, "largest_force_left_eV_per_angstrom": 0.958, "dopants": {"Rb": {"effective_coordination_number": 6.02, "oxygen_bond_angstrom": 2.917, "share_of_its_oxygens_on_Si": 0.92, "share_of_its_oxygens_on_Hf": 0.15}, "Sm": {"effective_coordination_number": 5.22, "oxygen_bond_angstrom": 2.331, "share_of_its_oxygens_on_Si": 0.58, "share_of_its_oxygens_on_Hf": 0.46}}, "Si_O_Si_bridges": 41, "oxygens_on_one_Si": 14, "O_O_bonds": 0}, "structure_from_the_learned_potentials": {"cell_angstrom": [10.5, 10.5, 29.0], "elements": "O O O O Si O O Si Si Si O O Si O O O O Si Si O O O O O Si Si O Si O O O O O Si Si Si O Si Si Si Si O O O O O O Si O O O O O O O O O O Si Si Si O O Si O O Si O O O Si O O O Hf O O Hf O O O Hf O O Hf O Hf Hf O O O O Hf Hf Hf O O O Hf Hf O O O O O O O Hf Hf Hf Hf O O Hf Hf O O O O Hf O O Hf Hf O Hf O Hf O O O Hf O O O O O O Hf O O O O O O O Sm Sm O O O O Rb Sm O Sm O Sm O Rb Sm O", "tags": "010010111110011101101110100110101000000001110010011010100001000001101110212112121222212221121112211222222211111112221111121121121212121222221211111111111111111111", "positions_angstrom": [[6.782, 2.084, 7.332], [9.001, 5.172, 12.958], [2.41, 1.189, 8.13], [6.141, 0.869, 5.093], [4.927, 7.141, 13.976], [6.708, 7.78, 6.361], [5.945, 4.78, 11.415], [8.357, 10.15, 11.209], [10.076, 4.888, 9.686], [10.379, 9.919, 16.308], [5.476, 3.857, 14.423], [4.824, 8.987, 5.214], [7.979, 6.825, 6.779], [5.242, 2.103, 11.811], [4.478, 6.172, 9.81], [4.367, 8.529, 14.568], [10.348, 5.186, 8.015], [2.591, 0.393, 9.597], [8.234, 7.359, 9.708], [9.706, 1.882, 7.735], [1.618, 1.023, 10.674], [0.53, 8.815, 15.335], [8.729, 8.671, 10.578], [5.014, 4.557, 7.53], [5.48, 0.798, 10.862], [10.426, 5.354, 6.399], [1.465, 5.712, 5.947], [3.981, 4.402, 14.026], [2.166, 9.353, 9.158], [2.702, 5.34, 8.225], [9.809, 3.361, 10.04], [10.083, 3.88, 5.843], [9.111, 0.148, 12.508], [9.359, 0.531, 8.569], [7.016, 2.098, 5.72], [4.957, 0.007, 5.821], [5.346, 5.989, 5.271], [6.513, 0.741, 8.19], [1.21, 9.049, 7.853], [5.143, 7.518, 5.881], [9.977, 2.309, 6.189], [0.564, 5.332, 10.988], [0.925, 6.063, 13.491], [3.796, 5.985, 14.271], [9.336, 6.486, 5.904], [7.905, 10.429, 8.208], [4.069, 0.16, 10.354], [2.366, 6.455, 7.098], [0.948, 1.643, 5.854], [6.687, 10.294, 11.375], [6.13, 1.431, 9.553], [7.331, 5.355, 6.968], [0.466, 3.451, 13.034], [8.602, 1.874, 5.38], [4.139, 3.621, 9.864], [1.222, 7.476, 7.643], [6.362, 3.542, 5.32], [3.753, 7.246, 6.744], [2.174, 0.802, 6.534], [5.596, 6.342, 10.994], [5.979, 4.816, 6.249], [10.334, 9.829, 8.128], [5.356, 10.391, 7.419], [4.13, 4.898, 8.846], [1.809, 9.721, 6.506], [1.431, 4.648, 16.876], [4.767, 3.615, 11.38], [3.577, 0.885, 5.713], [9.111, 0.723, 10.15], [6.707, 7.209, 10.222], [0.086, 4.995, 12.607], [8.545, 7.534, 8.099], [7.662, 5.62, 22.081], [9.718, 1.658, 20.286], [2.41, 6.739, 22.377], [2.479, 6.953, 20.111], [4.123, 9.831, 18.161], [9.412, 1.488, 22.378], [2.429, 7.224, 16.655], [7.66, 8.146, 21.888], [2.254, 1.702, 20.25], [4.16, 4.156, 23.477], [4.152, 2.899, 21.894], [5.911, 8.112, 23.84], [2.41, 1.491, 22.379], [0.425, 6.639, 18.274], [5.912, 6.738, 22.372], [4.16, 9.405, 23.475], [2.413, 5.305, 23.907], [9.687, 9.429, 19.675], [6.358, 6.638, 14.51], [0.657, 8.146, 21.891], [7.84, 8.425, 19.846], [5.704, 0.582, 18.456], [4.084, 3.198, 19.69], [5.914, 5.304, 23.901], [0.658, 2.897, 21.896], [5.835, 1.753, 20.215], [8.19, 1.271, 16.491], [5.912, 1.488, 22.377], [9.411, 2.861, 23.849], [2.408, 8.113, 23.847], [5.91, 0.052, 23.904], [2.412, 0.054, 23.905], [4.16, 0.374, 22.085], [7.66, 2.896, 21.893], [7.558, 7.158, 18.286], [9.038, 5.784, 18.098], [7.563, 3.154, 19.725], [0.632, 3.279, 19.822], [4.081, 8.493, 19.714], [7.666, 1.66, 18.383], [6.155, 9.518, 19.698], [0.66, 9.401, 23.476], [7.661, 9.401, 23.474], [9.412, 0.051, 23.905], [4.268, 4.66, 18.121], [2.074, 9.428, 19.886], [9.4, 4.244, 19.519], [0.749, 0.417, 19.376], [10.211, 0.988, 15.742], [7.661, 0.371, 22.087], [2.556, 5.826, 18.067], [5.851, 5.82, 18.734], [9.41, 8.11, 23.843], [0.644, 7.921, 19.798], [2.323, 4.311, 19.704], [7.662, 4.154, 23.474], [5.832, 4.278, 20.11], [9.41, 5.304, 23.903], [4.448, 2.11, 18.034], [0.661, 4.153, 23.48], [7.941, 2.859, 15.493], [5.91, 2.864, 23.845], [9.318, 6.928, 20.276], [0.661, 0.37, 22.086], [0.663, 5.618, 22.087], [2.41, 2.863, 23.85], [9.413, 6.737, 22.374], [4.152, 8.148, 21.891], [2.919, 0.968, 15.785], [4.16, 5.622, 22.086], [0.725, 2.123, 18.181], [0.92, 9.939, 17.586], [5.03, 7.17, 12.274], [7.356, 4.531, 18.131], [10.439, 1.96, 11.582], [0.715, 6.513, 15.532], [8.819, 9.738, 16.744], [3.055, 3.506, 14.984], [4.368, 7.164, 18.295], [9.147, 5.763, 16.144], [7.838, 8.844, 14.265], [3.049, 9.274, 16.187], [5.938, 7.053, 20.326], [1.345, 2.556, 15.977], [3.657, 4.074, 12.453], [7.637, 4.838, 14.554], [8.867, 5.935, 10.028], [2.159, 7.676, 11.57], [4.703, 2.19, 15.788], [6.244, 0.623, 16.446]]}, "structure_after_r2SCAN": {"cell_angstrom": [10.5, 10.5, 29.0], "elements": "O O O O Si O O Si Si Si O O Si O O O O Si Si O O O O O Si Si O Si O O O O O Si Si Si O Si Si Si Si O O O O O O Si O O O O O O O O O O Si Si Si O O Si O O Si O O O Si O O O Hf O O Hf O O O Hf O O Hf O Hf Hf O O O O Hf Hf Hf O O O Hf Hf O O O O O O O Hf Hf Hf Hf O O Hf Hf O O O O Hf O O Hf Hf O Hf O Hf O O O Hf O O O O O O Hf O O O O O O O Sm Sm O O O O Rb Sm O Sm O Sm O Rb Sm O", "tags": "010010111110011101101110100110101000000001110010011010100001000001101110212112121222212221121112211222222211111112221111121121121212121222221211111111111111111111", "positions_angstrom": [[6.782, 2.084, 7.332], [9.558, 4.755, 12.554], [2.41, 1.189, 8.13], [6.141, 0.869, 5.093], [5.638, 7.269, 13.628], [6.708, 7.78, 6.361], [6.124, 4.576, 11.181], [8.247, 10.254, 11.209], [10.228, 4.907, 9.659], [11.093, 9.81, 15.594], [5.982, 4.064, 13.985], [4.824, 8.987, 5.214], [7.979, 6.825, 6.779], [5.198, 2.082, 11.83], [4.658, 6.163, 9.721], [5.092, 8.678, 14.088], [10.348, 5.186, 8.015], [2.468, 0.454, 9.615], [8.535, 7.414, 9.703], [9.706, 1.882, 7.735], [1.423, 1.134, 10.593], [1.511, 8.834, 14.646], [8.644, 8.771, 10.609], [5.014, 4.557, 7.53], [5.379, 0.797, 10.835], [10.426, 5.354, 6.399], [1.465, 5.712, 5.947], [4.484, 4.65, 13.871], [2.115, 9.388, 9.181], [2.702, 5.34, 8.225], [9.445, 3.555, 9.971], [10.083, 3.88, 5.843], [8.924, 0.234, 12.57], [9.359, 0.531, 8.569], [7.016, 2.098, 5.72], [4.957, 0.007, 5.821], [5.346, 5.989, 5.271], [6.513, 0.741, 8.19], [1.21, 9.049, 7.853], [5.143, 7.518, 5.881], [9.977, 2.309, 6.189], [1.022, 4.732, 10.767], [1.308, 6.22, 12.977], [4.378, 6.246, 14.021], [9.336, 6.486, 5.904], [7.905, 10.429, 8.208], [3.926, 0.213, 10.404], [2.366, 6.455, 7.098], [0.948, 1.643, 5.854], [6.589, 10.305, 11.309], [6.019, 1.433, 9.522], [7.331, 5.355, 6.968], [1.106, 3.451, 13.221], [8.602, 1.874, 5.38], [4.081, 3.62, 9.851], [1.222, 7.476, 7.643], [6.362, 3.542, 5.32], [3.753, 7.246, 6.744], [2.174, 0.802, 6.534], [5.906, 6.148, 10.783], [5.979, 4.816, 6.249], [10.334, 9.829, 8.128], [5.356, 10.391, 7.419], [4.13, 4.898, 8.846], [1.809, 9.721, 6.506], [1.894, 4.615, 17.083], [4.822, 3.59, 11.308], [3.577, 0.885, 5.713], [9.08, 0.782, 10.156], [7.132, 6.739, 10.021], [0.686, 4.844, 12.433], [8.545, 7.534, 8.099], [8.507, 5.521, 21.46], [10.413, 1.619, 19.652], [3.255, 6.64, 21.757], [3.213, 6.869, 19.481], [4.854, 9.831, 17.666], [10.257, 1.388, 21.758], [3.295, 7.21, 16.43], [8.504, 8.047, 21.268], [2.992, 1.609, 19.623], [5.005, 4.056, 22.857], [4.997, 2.8, 21.274], [6.755, 8.013, 23.22], [3.254, 1.391, 21.758], [0.96, 7.017, 17.447], [6.757, 6.639, 21.752], [5.004, 9.305, 22.855], [3.258, 5.206, 23.287], [10.405, 9.366, 19.078], [7.045, 6.718, 14.154], [1.502, 8.046, 21.271], [8.615, 8.236, 19.221], [6.548, 0.435, 17.857], [5.072, 3.094, 19.121], [6.758, 5.204, 23.28], [1.503, 2.797, 21.276], [6.744, 1.607, 19.586], [8.78, 0.897, 15.628], [6.756, 1.389, 21.757], [10.256, 2.761, 23.228], [3.253, 8.013, 23.226], [6.755, -0.047, 23.283], [3.256, -0.045, 23.284], [5.005, 0.274, 21.465], [8.505, 2.797, 21.273], [8.453, 6.942, 17.652], [10.017, 5.593, 17.539], [8.562, 2.885, 19.034], [1.593, 3.272, 19.139], [4.834, 8.475, 19.125], [8.515, 1.423, 17.576], [6.912, 9.337, 19.078], [1.505, 9.302, 22.855], [8.506, 9.301, 22.854], [10.256, -0.048, 23.285], [5.174, 4.574, 17.574], [2.808, 9.376, 19.228], [10.254, 4.139, 19.016], [1.436, 0.376, 18.772], [10.847, 0.872, 15.044], [8.506, 0.272, 21.466], [3.518, 5.716, 17.737], [6.824, 5.657, 18.17], [10.254, 8.01, 23.223], [1.374, 7.91, 19.138], [3.349, 4.205, 19.319], [8.507, 4.055, 22.853], [6.815, 4.117, 19.502], [10.254, 5.204, 23.282], [5.29, 2.011, 17.462], [1.506, 4.053, 22.86], [8.158, 2.533, 14.768], [6.754, 2.764, 23.225], [10.166, 6.804, 19.675], [1.506, 0.27, 21.465], [1.507, 5.519, 21.466], [3.254, 2.764, 23.23], [10.257, 6.638, 21.753], [4.997, 8.049, 21.271], [3.545, 1.086, 15.063], [5.004, 5.523, 21.466], [1.428, 1.982, 17.6], [1.523, 9.918, 16.94], [5.535, 7.138, 11.978], [8.26, 4.304, 17.439], [10.264, 2.24, 11.63], [1.634, 6.466, 15.184], [9.522, 9.41, 15.757], [3.683, 3.939, 15.049], [5.311, 7.057, 17.891], [10.03, 5.507, 15.556], [9.381, 7.992, 13.324], [3.764, 9.378, 15.708], [6.986, 6.842, 19.744], [1.903, 2.615, 15.425], [3.859, 4.261, 12.397], [8.218, 4.704, 14.294], [9.732, 6.435, 10.18], [2.708, 7.796, 11.365], [5.469, 2.145, 15.158], [6.841, 0.34, 15.864]]}, "notes_on_the_results": {"known_limit": "Where our DFT code holds a lanthanide's 4f shell in the core, it uses pslibrary's PAW files with an added f projector. That projector was set by agreement with VASP, so a repeat in VASP isn't wholly independent. "}, "run_times": ["melt and quench of 2 cells with the learned potential PET-MAD, 64 runs (162 atoms): 2,104 to 6,999 s each on 4 vCPUs (AMD EPYC, Intel Xeon).", "r²SCAN relaxation in our DFT code, 127 runs (162 atoms): 196 to 1,359 s each on 16 vCPUs (AMD EPYC, Intel Xeon).", "HSE06 single point in our DFT code, 4 runs (162 atoms): 490 to 1,117 s each on 16 vCPUs (AMD EPYC, Intel Xeon)."]}